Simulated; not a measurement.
{"formula": "Sn2IF3", "space_group": "Cmcm", "property": "Seebeck coefficient against doping and temperature", "of": {"carriers": "holes"}, "method": {"name": "Boltzmann equation at a constant relaxation time, on HSE06's bands with spin–orbit coupling, as our own script fitted them to its levels and r²SCAN's", "program": "The DFT code and BoltzTraP2 26.3.1", "known_error": "In our only tests with gaps over 1 eV in r²SCAN, on three oxides and TiCoSb, whose gaps reach 2.2 eV, it fell short of all 14 measured coefficients, typically by a third. Our checks add no k-points between the lines that a note describes, so a value can occasionally be off by several times what they show, above all where many bands cross near an edge, as in a supercell."}, "notes": ["Each mass is that of one parabolic band with as many holes and the same conductivity or Seebeck coefficient.", "The values without an axis are for grains of all orientations side by side.", "While one sign of carrier conducts, the coefficient depends on how the relaxation time changes with energy, and not on its length. The second set of values has scattering in proportion to the density of states, which in doped crystals missed measurements by more, nearly always falling short, and sometimes had the wrong sign.", "Doping only moves the Fermi level in the static crystal's bands, which is crude at 10²¹ per cm³. Phonon drag and polarons are left out, and whether the crystal can be so doped or so heated isn't calculated.", "The remaining notes are on the crystal's structure and ground state.", "The gap of a halide in r²SCAN is typically 25 to 35% too narrow, by our tests.", "With spin–orbit coupling a gap in r²SCAN is usually too narrow, so it needn't be nearer the real one than the gap without."], "values": {"net_doping_per_cm3": [1e+18, 1e+19, 1e+20, 1e+21], "seebeck_coefficient_microvolt_per_K": {"300 K": [457, 264, 106, 77], "600 K": [585, 390, 216, 129], "900 K": [690, 493, 306, 165]}, "seebeck_coefficient_with_scattering_by_density_of_states_microvolt_per_K": {"300 K": [403, 210, 54, -31], "600 K": [495, 298, 114, -10], "900 K": [568, 370, 179, 36]}, "seebeck_coefficient_by_axis_microvolt_per_K": {"a": {"300 K": [457, 264, 107, 66], "600 K": [584, 388, 213, 120], "900 K": [686, 488, 301, 160]}, "b": {"300 K": [461, 267, 104, 77], "600 K": [574, 378, 199, 113], "900 K": [665, 468, 280, 137]}, "c": {"300 K": [455, 262, 104, 97], "600 K": [594, 399, 229, 148], "900 K": [710, 513, 327, 183]}}, "conductivity_over_relaxation_time_1e18_per_ohm_m_s": {"300 K": [0.039, 0.38, 3.4, 19], "600 K": [0.031, 0.3, 2.7, 18], "900 K": [0.022, 0.22, 2.1, 16]}, "conductivity_over_relaxation_time_by_axis_1e18_per_ohm_m_s": {"a": {"300 K": [0.063, 0.62, 5.5, 31], "600 K": [0.05, 0.49, 4.5, 28], "900 K": [0.036, 0.36, 3.4, 25]}, "b": {"300 K": [0.019, 0.19, 1.8, 7.4], "600 K": [0.015, 0.15, 1.3, 7.4], "900 K": [0.01, 0.1, 0.94, 6.4]}, "c": {"300 K": [0.034, 0.33, 2.9, 19], "600 K": [0.027, 0.27, 2.4, 18], "900 K": [0.021, 0.21, 2.0, 17]}}, "fermi_level_below_the_valence_band_top_eV": {"300 K": [-0.07, -0.01, 0.09, 0.26], "600 K": [-0.21, -0.09, 0.04, 0.23], "900 K": [-0.4, -0.22, -0.03, 0.18]}, "conductivity_mass_in_electron_masses": {"300 K": [0.73, 0.74, 0.83, 1.5], "600 K": [0.92, 0.93, 1.0, 1.6], "900 K": [1.3, 1.3, 1.3, 1.7]}, "seebeck_mass_in_electron_masses": {"300 K": [0.76, 0.76, 0.83, 2.7], "600 K": [1.0, 1.0, 1.2, 2.5], "900 K": [1.5, 1.5, 1.7, 2.3]}, "highest_power_factor_over_relaxation_time_1e10_W_per_m_K2_s": {"300 K": 12, "600 K": 30, "900 K": 44}, "doping_at_that_power_factor_per_cm3": {"300 K": 1e+21, "600 K": 1e+21, "900 K": 1e+21}, "seebeck_coefficient_at_that_power_factor_microvolt_per_K": {"300 K": 77, "600 K": 129, "900 K": 165}, "with_a_coefficient_of_at_least_100_microvolt_per_K": {"highest_power_factor_over_relaxation_time_1e10_W_per_m_K2_s": {"300 K": 3.8}, "doping_at_that_power_factor_per_cm3": {"300 K": 7e+19}, "seebeck_coefficient_at_that_power_factor_microvolt_per_K": {"300 K": 126}}, "gap_of_these_bands_eV": 3.12}, "structure": {"cell": {"a": 4.311, "b": 14.168, "c": 9.055}, "sites": [["Sn", "8f", 0, 0.1416, 0.0382], ["I", "4c", 0, 0.4987, 0.25], ["F", "4c", 0, 0.2077, 0.25], ["F", "8f", 0, 0.2902, 0.5399]], "relaxed_in": "r²SCAN", "starting_structure": "a calculated one from the Materials Project"}, "ground_state": {"method": "r²SCAN", "program": "dft", "energy_above_hull_meV_per_atom": 0, "magnetic_order": "none"}, "notes_on_the_results": {"notes": ["The bands are r²SCAN's, corrected by a fit to HSE06's own levels at 39 k-points. Near the edges the fit misses a point that is left out of it by about 4 meV, on average.", "The bands have a gap of 3.12 eV, against a gap of 2.69 eV in r²SCAN with spin–orbit coupling.", "Within 0.3 eV of their top, the valence bands have maxima at the zone-boundary point k = (0, 1, 0) (one valley), at Γ (one valley, 0.20 eV lower), at a point near k = (0, 0.31, 0) (2 valleys, 0.25 eV lower), at a point near k = (0.16, 0.99, 0.5) (2 valleys, 0.27 eV lower) and further off at other points. Here k is in the reciprocal axes of the conventional cell. Valleys with a barrier of under 15 meV between them count as one. Where two bands cross, the interpolation can make the crossing look like a valley.", "The sums count the calculated bands' states within 1.2 eV of the band edges, with BoltzTraP2's limit on the Fermi function's argument (fd._FD_XMAX) set to 60. For the second set, our script finds the mean squared velocity at each energy in bins of 0.005 meV, on up to eight randomly shifted k-meshes.", "BoltzTraP2 interpolated the bands from 774 k-points that symmetry leaves distinct, and misses further points near the edges by about 1 meV. The crystal's lattice planes lie up to 9.1 Å apart, so each k-point near a band edge was put on a line of 12 across the zone, at right angles to those planes. As a check, the sums were repeated with lines of half as many, and with a Fourier series that is smoother from one line to the next, each time with other random shifts. That changes the given tables of Seebeck coefficients and conductivities by 2% or less, with a coefficient's size taken as at least 86 μV/K and at most 500.", "The highest power factor is sought among the dopings of 10¹⁷ to 10²¹ per cm³ that give the coefficient the carriers' own sign, and leave the Fermi level within 0.5 eV of the gap. At 300, 600 and 900 K it is still rising at one of those limits. At 300 K its coefficient is under 100 μV/K in size, so the carriers' own conduction of heat would leave a poor thermoelectric."]}, "run_times": {"this_property": ["r²SCAN+SOC single point with band energies, 7 runs (12 atoms, 48 k-points): from 9 s (bands at 4 k-points) to 31 s (bands at 79 k-points) on 16 vCPUs (AMD EPYC), summing to 2.6 min.", "Gaussian-process model of a hybrid's correction to the bands, 3 runs: 2 s each on 4 vCPUs (AMD EPYC), summing to 6 s.", "HSE06+SOC single point with band energies, 2 runs (12 atoms, 20 k-points, light settings): 2.1 min (bands at 12 k-points) and 2.1 min (bands at 18 k-points) on 16 vCPUs (AMD EPYC).", "r²SCAN+SOC single point with band energies, 5 runs (12 atoms, 48 k-points, bands at 104 k-points): 43 s to 1.8 min each on 16 vCPUs (Intel Xeon), summing to 5.1 min.", "BoltzTraP2, band interpolation and Boltzmann transport, 3 runs (12 atoms, 8 bands): from 7 s (580 irreducible k-points) to 12 s (774 irreducible k-points) on 4 vCPUs (AMD EPYC), summing to 30 s.", "BoltzTraP2, band interpolation and search for valleys (12 atoms, 8 bands, 260 irreducible k-points): 3 s on 4 vCPUs (AMD EPYC).", "Together these used 3.2 vCPU-hours."]}}